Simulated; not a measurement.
{"formula": "Sc2PtZn2", "space_group": "Cmmm", "property": "optical response and colour of a metal", "method": {"name": "r²SCAN", "program": "dft", "known_error": "In our tests on 21 metals, its reflectance near 633 nm missed the measured one by 4 percentage points in the median, but by 19 to 28 in copper, TiN and AuAl₂, and in an earlier test by 38 in VN."}, "notes": ["The spectrum is that of independent particles, without local fields or spin–orbit coupling. The free electrons' damping isn't calculated, but taken as 0.1 eV. The transitions between bands are smeared by 0.1 eV, and their lifetimes, which would smooth peaks and dips, are left out.", "A reflectance is a flat surface's at normal incidence, and the colour is that of its mirror reflection in daylight. They and ε are means over polarisations. The film is free-standing and has that mean ε, and the sunlight is AM1.5G. The sphere is far smaller than the wavelength, and a value for a range is a mean over photon energy. The dip is the lowest clear local minimum from 390 to 750 nm, and its place is only rough.", "The lowest plasmon is taken as the first energy at which ε₁ rises through zero with an ε₂ under 2, or under 5 if that zero is sharp. The strongest peak of energy loss can lie far higher. Over 8 eV ε₁ often grazes zero, so the plasmon can be many eV wide, and another zero could have counted. Its energy hasn't been tested against measurement."], "values": {"unscreened_plasma_energy_of_free_electrons_eV": 4.97, "least_unscreened_plasma_energy_over_polarisations_eV": 3.55, "polarisation_of_plasmon_and_onset": "along c", "lowest_plasmon_eV": 12.45, "interband_onset_eV": null, "reflectance_percent": {"450 nm": 38, "550 nm": 49, "633 nm": 57, "650 nm": 59}, "permittivity_at_633_nm": {"ε1": -4.8, "ε2": 12}, "dip_in_reflectance": {"wavelength_nm": 410, "reflectance_percent": 35}, "interband_ε2": {"0.5 eV": 36, "0.75 eV": 33, "1 eV": 37, "1.25 eV": 27, "1.5 eV": 18, "2 eV": 11, "3 eV": 8.0, "5 eV": 12}, "plasmonic_quality_−ε1/ε2_at_633_nm": 0.41, "colour_CIELAB": {"L*": 76, "a*": 1, "b*": 12, "C*": 12}, "sunlight_absorbed_by_an_opaque_piece_percent": 40, "daylight_through_a_10_nm_film_percent": 37, "width_of_hyperbolic_range_eV": 0.0, "absorption_of_a_small_sphere_in_water_um2_per_um3": {"400 to 700 nm": 24, "700 to 1350 nm": 5.3}, "mean_interband_ε2_from_800_to_2500_nm": 30}, "structure": {"cell": {"a": 4.053, "b": 13.35, "c": 3.16}, "sites": [["Sc", "4i", 0, 0.1112, 0], ["Pt", "2c", 0.5, 0, 0.5], ["Zn", "4j", 0, 0.3004, 0.5]], "relaxed_in": "r²SCAN", "starting_structure": "a calculated one from the Alexandria database"}, "ground_state": {"method": "r²SCAN", "program": "dft", "energy_above_hull_meV_per_atom": 93, "magnetic_order": "none"}, "notes_on_the_results": {"notes": ["The free electrons' plasma energy is 4.97 eV (5.0 along a, 3.6 along b and 6.0 along c). The plasmon is given for light polarised along c, where the crystal conducts best. That polarisation's ε₁ first rises through zero at 2.31 eV, but with an ε₂ of 8.5 that is too damped to count as a plasmon. The lowest zero that is sharp, or has little loss, is the plasmon at 12.45 eV.", "Up to 8 eV, the mean ε₂ of the transitions between bands has a local peak of 12 at 5.0 eV. For light polarised along c, the ε₂ of the transitions between bands is already over 1 at 0.3 eV, the lowest energy that is looked at, so no onset is given. A clear window, in which it stays under 1 just above the plasmon, is looked for only where the plasmon lies under 5 eV.", "At 633 nm, by axis, ε is −8.2 + 10i along a, −1.8 + 18i along b and −4.4 + 7.6i along c. Depending on the polarisation, it reflects 64% along a, 54% along b and 54% along c, a contrast of 10 points.", "The absorption of a small sphere of it in water has no strong, clear peak between 0.5 and 5 eV. The sphere's plasmon needs ε₁ near −3.5 and a small ε₂.", "From 2.31 eV to 3.06 eV, ε₁ is negative for one polarisation and positive for another, and that is the widest of several such stretches. But to count as hyperbolic it has to be larger in size than ε₂ in both, and no such range is 0.05 eV wide. Within that stretch it comes nearest at 2.73 eV, where ε is 0.65 + 5.6i along a, −2.1 + 10i along b and 1.9 + 9.4i along c."]}, "run_times": {"this_property": ["r²SCAN single point with independent-particle optics (5 atoms, 672 k-points, 336-point k-mesh for the optics, 76 bands, k·p interpolation between the k-points): 84 s on 4 vCPUs (Intel Xeon)."]}}